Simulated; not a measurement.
{"formula": "Sc5GeTe5", "space_group": "C2/m", "property": "relaxed structure and formation energy", "method": {"name": "r²SCAN+rVV10", "program": "dft", "known_error": "On compounds with a large volume per atom in our tests, it missed measured formation enthalpies by 0.06 eV per atom and volumes by 1.7% on average. Its competing phases and elements may have used one too. Put on one zero, their energies agreed within 0.13 meV per atom in nine of ten, but about one magnetic run in fifty ended in another state."}, "notes": ["A learned potential took the relaxation's first steps, and DFT finished it. No distortion of lower symmetry was looked for, except any that an order of spins or orbitals brings, so the crystal may be unstable against one.", "The values with spin–orbit coupling rest on a further run, with no atom moved. All the others leave it out.", "The hull is built from a list of measured and predicted phases of these elements, in the same method. Most of those were relaxed by a learned potential and then loosely by DFT, which in a few left the potential's cell as it was.", "In our tests the cohesive energies of 22 transition metals missed by 0.4 eV per atom on average, and a compound carries its elements' errors in proportion.", "The states at the Fermi level are averaged over about 0.1 eV.", "A label such as Sc1 counts that element's sites, in the structure's order.", "Our list of phases has no other structure of this formula, so none was compared."], "values": {"formation_energy_eV_per_atom": -1.353, "energy_above_hull_meV_per_atom": 17, "cohesive_energy_eV_per_atom": 4.78, "band_gap_eV": 0.0, "states_at_fermi_level_per_eV_per_atom": 0.27, "unenhanced_sommerfeld_coefficient_mJ_per_K2_per_mol_of_atoms": 0.63, "density_g_per_cm3": 5.39, "volume_Å3_per_atom": 26.22, "magnetic_order": "none", "formation_energy_with_spin_orbit_eV_per_atom": -1.345, "band_gap_with_spin_orbit_eV": 0.0, "states_at_fermi_level_with_spin_orbit_per_eV_per_atom": 0.27, "dimensions_of_bonding": 3, "is_polar": false, "nearest_neighbours_Å": {"Sc–Ge": 2.7, "Sc–Te": 2.86}, "neighbours": {"Sc1": "2 Ge at 2.89 Å and 4 Te (2 at 2.91 and 2 at 2.92 Å)", "Sc2 and Sc3": "1 Ge at 2.70 to 2.72 Å and 5 Te at 2.86 to 3.01 Å", "Ge": "6 Sc (2 at 2.70, 2 at 2.72 and 2 at 2.89 Å) [octahedron]", "Te1": "4 Sc at 2.86 Å", "Te2": "5 Sc at 2.90 to 2.94 Å", "Te3": "5 Sc (2 at 2.90, 1 at 2.92 and 2 at 3.01 Å)"}, "shortest_distances_of_other_pairs_Å": {"Sc–Sc": 3.81}, "lowest_mixture_of_other_formulas": [{"formula": "Sc3Te4", "space_group": "Pbam", "share_of_atoms": 0.636, "formation_energy_eV_per_atom": -1.455, "structure_is_by_analogy": true}, {"formula": "Sc2GeTe", "space_group": "P6_3/mmc", "share_of_atoms": 0.364, "formation_energy_eV_per_atom": -1.221, "structure_is_by_analogy": true}], "energy_above_that_mixture_meV_per_atom": 17}, "structure": {"cell": {"a": 12.93, "b": 5.786, "c": 8.139, "beta": 108.67}, "sites": [["Sc", "2a", 0, 0, 0], ["Sc", "4i", 0.344, 0, 0.1586], ["Sc", "4i", 0.3452, 0, 0.6847], ["Ge", "2b", 0, 0.5, 0], ["Te", "2d", 0, 0.5, 0.5], ["Te", "4i", 0.1649, 0, 0.827], ["Te", "4i", 0.1718, 0, 0.3352]], "relaxed_in": "r²SCAN+rVV10", "before_relaxation": {"source": "a calculated one from the Alexandria database", "space_group": "C2/m", "cell": {"a": 12.988, "b": 5.814, "c": 8.187, "beta": 108.66}, "sites": [["Sc", "2a", 0, 0, 0], ["Sc", "4i", 0.3434, 0, 0.1583], ["Sc", "4i", 0.3453, 0, 0.6847], ["Ge", "2b", 0, 0.5, 0], ["Te", "2d", 0, 0.5, 0.5], ["Te", "4i", 0.1644, 0, 0.8259], ["Te", "4i", 0.1716, 0, 0.3353]]}}, "notes_on_the_results": {"notes": ["The formation energy is relative to hcp Sc (ferromagnetic in r²SCAN+rVV10, unlike the real metal; the moments lower it by about 40 meV per atom), diamond Ge and trigonal Te.", "The relaxed crystal is itself among the listed phases, one from Alexandria.", "No lower state came from starting with parallel spins."]}, "run_times": {"relaxation_and_ground_state": ["The learned potential PET-MAD, first guess at the structure, which DFT may not use (11 atoms): 12 s on 4 vCPUs (Intel Xeon).", "r²SCAN+rVV10 single point (11 atoms, 36 k-points, spin-polarised): 17 s on 4 vCPUs (Intel Xeon).", "r²SCAN+rVV10 single point, 4 runs (11 atoms): from 5 s (120 k-points, light settings) to 9 s (120 k-points, spin-polarised, light settings) on 16 vCPUs (AMD EPYC), summing to 31 s.", "r²SCAN+rVV10 relaxation (11 atoms, 135 k-points, 5 steps): 18 s on 16 vCPUs (Intel Xeon).", "r²SCAN+rVV10 single point with band energies (11 atoms, 200 k-points, bands at 241 k-points): 19 s on 16 vCPUs (AMD EPYC).", "r²SCAN+rVV10 single point with density of states (11 atoms, 75 k-points, 600-point k-mesh for the density of states): 13 s on 16 vCPUs (AMD EPYC).", "r²SCAN+rVV10+SOC single point with density of states (11 atoms, 75 k-points, 600-point k-mesh for the density of states): 45 s on 16 vCPUs (AMD EPYC).", "Together these used 36 vCPU-minutes."]}}